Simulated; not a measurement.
{"formula": "NiMn2(PO4)3", "space_group": "C2", "property": "altermagnetism and spin splitting", "method": {"name": "r²SCAN+U (U = 2.4 eV on Ni and 1.7 eV on Mn)", "program": "dft", "known_error": "Its classing of a given order agreed with a second analysis for all 137 antiferromagnets in our tests, and r²SCAN overstated the largest splitting by 40% in the one metal that we set against photoemission (Yang et al., arXiv:2405.12575)."}, "notes": ["The remaining notes are on the crystal's structure and ground state.", "In our tests on oxides, the gap in r²SCAN with a U missed measured ones by 0.5 eV on average, and was about as often too wide as too narrow.", "r²SCAN+U can choose the wrong magnetic order, or give one to a crystal that really has none.", "With a U, an order of the d orbitals can distort a crystal far more than it really does."], "structure": {"cell": {"a": 14.202, "b": 8.482, "c": 8.458, "beta": 125}, "sites": [["Ni", "4c", 0.2488, 0, 0.2458], ["Mn", "4c", 0.1076, 0.5008, 0.8903], ["Mn", "4c", 0.1107, 0.001, 0.3957], ["P", "2a", 0, 0.7881, 0], ["P", "2b", 0, 0.7025, 0.5], ["P", "4c", 0.1465, 0.1485, 0.7941], ["P", "4c", 0.1474, 0.3555, 0.2848], ["O", "4c", 0.031, 0.3955, 0.2452], ["O", "4c", 0.0339, 0.0946, 0.7577], ["O", "4c", 0.0546, 0.687, 0.9228], ["O", "4c", 0.0673, 0.7958, 0.4461], ["O", "4c", 0.0912, 0.5899, 0.6659], ["O", "4c", 0.0971, 0.8919, 0.1592], ["O", "4c", 0.1598, 0.416, 0.1284], ["O", "4c", 0.1618, 0.1089, 0.6377], ["O", "4c", 0.1663, 0.3306, 0.8196], ["O", "4c", 0.1689, 0.1777, 0.2982], ["O", "4c", 0.2339, 0.4341, 0.4847], ["O", "4c", 0.238, 0.0749, 0.996]], "relaxed_in": "r²SCAN+U (U = 2.4 eV on Ni and 1.7 eV on Mn)", "starting_structure": "a calculated one from the Materials Project"}, "values": {"is_altermagnet": true, "largest_spin_moment_within_a_sphere_μB": 3.27, "wave_type": "d", "mean_splitting_in_the_top_1_eV_of_filled_states_eV": 0.008, "mean_splitting_in_the_bottom_1_eV_of_empty_states_eV": 0.02, "largest_splitting_in_those_filled_states_eV": 0.052, "is_clearly_below_other_sorts_of_order": true, "best_other_order_less_best_altermagnet_meV_per_magnetic_atom": 1.3}, "ground_state": {"method": "r²SCAN+U", "program": "dft", "energy_above_hull_meV_per_atom": 41, "magnetic_order": "antiferromagnetic"}, "notes_on_the_results": {"notes": ["In the calculated order, spins are parallel out to 2.86 Å, and opposed in all of the Mn2–Ni pairs at 2.88 Å. An element's sites are numbered as they come in the structure. The real crystal's pattern can be another.", "It is an altermagnet, of d-wave type. No translation or inversion takes one spin's atoms to the other's, but a twofold rotation does. So the two spins' bands are split, with a sign that changes across two surfaces through Γ. Of the orders that were searched, the best that isn't an altermagnet lies 1.3 meV per Ni or Mn atom higher. An order that alternates from cell to cell is no altermagnet. For each of the 5 distinct ways to double the cell, the one that is most like this order was also run, with no atom moved from this order's own relaxed structure. The lowest of those, which alternates across the (100) planes, lies 3.2 meV per Ni or Mn atom higher. The energy that is given for the best other order counts the lowest of the doubled cells too.", "The splittings leave out spin–orbit coupling, and are between each band and the same band of the other spin at its k-point. A mean splitting is over a mesh of 251 k-points that is skewed to keep off the planes where symmetry allows no splitting. The largest splitting found in the top 1 eV of the filled states is 0.052 eV, between −1.05 and −0.99 eV from the valence top, at a point near k = (0.5, 0.3, 0). Bands are paired in order of energy, which understates a splitting where they cross. Here k is in the reciprocal axes of the conventional cell.", "Its class and wave type belong to the distorted crystal, and can be others in space group R-3c, with which the relaxation began.", "The remaining notes are on the crystal's structure and ground state.", "The crystal's relaxation began in space group R-3c with 36 atoms in the primitive cell, and didn't keep that symmetry."]}, "run_times": {"this_property": ["r²SCAN+U single point with band energies (36 atoms, 6×6×6 k-mesh, bands at 125 k-points, spin-polarised): 3.8 min on 16 vCPUs (AMD EPYC).", "r²SCAN+U single point, 6 runs (spin-polarised): from 46 s (36 atoms, 48 k-points) to 92 s (72 atoms, 24 k-points) on 16 vCPUs (AMD EPYC), summing to 7.7 min.", "Together these used 3.1 vCPU-hours."]}}